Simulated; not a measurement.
{"formula": "CsLiTlSb", "space_group": "R3m", "property": "orbital make-up of the electronic states", "method": {"name": "r²SCAN+rVV10, with Löwdin's projections of the states", "program": "our DFT code", "known_error": "In our tests on 61 crystals, our DFT code and VASP agreed within 0.05 eV on a centre and 1 point on a share nine times in ten, but another choice of orbitals often changes a share by 10 to 60% of itself, and typically moves a centre by 0.1 eV, or by 0.3 for an early metal's d and 0.7 for a metal's p."}, "notes": ["Our DFT code projects the states on free atoms' orbitals, made orthogonal by Löwdin's method, and our own script averages over energy, so counts and shares are approximate.", "A shell's centre is the mean energy of the middle 80% of its filled states, over all its element's atoms, and its marks are the means around their 10% and 90% points. Its count includes its share of the bonds, so a formally empty shell has one too.", "Energies are from the valence-band top, and states are counted down to −17 eV. A shell may have gaps between its marks, so its centre is a mean and needn't be a level. Weight in a distant band can pull a mark far out, and the centre too.", "The shares of the highest filled and the lowest empty state are means over any states that are degenerate with them. Those within 0.3 eV can differ, since a flatter band nearby can outweigh that state.", "The rest of the states lies in shells that aren't named, such as most elements' outer s, or in no orbital, as between the atoms. At the lowest empty state it is so large that the named shells are a poor description. Most metals' empty p shells aren't projected on, so their neighbours' counts and shares take in part of that weight.", "The empty d shell of Cs isn't projected on, so the other atoms' shares take in part of that weight.", "These states are calculated without spin–orbit coupling, which would split Cs 5p, Sb 5p and Tl 6p.", "The remaining notes are on the crystal's structure and ground state.", "Without spin–orbit coupling, a narrow gap in r²SCAN+rVV10 of a compound of Sb, Te, Hg or Tl can be too wide as well as too narrow.", "With spin–orbit coupling a gap in r²SCAN+rVV10 is usually too narrow, so it needn't be nearer the real one than the gap without."], "structure": {"cell": {"a": 4.787, "c": 21.315}, "sites": [["Cs", "3a", 0, 0, 0], ["Li", "3a", 0, 0, 0.1969], ["Tl", "3a", 0, 0, 0.79], ["Sb", "3a", 0, 0, 0.5346]], "relaxed_in": "r²SCAN+rVV10", "starting_structure": "a calculated one from the Alexandria database"}, "values": {"filled_shells": {"Cs 5p": {"electrons_per_atom": 5.9, "centre_eV": -9.98, "lower_mark_eV": -10.2, "upper_mark_eV": -9.6}, "Tl 6s": {"electrons_per_atom": 1.7, "centre_eV": -5.85, "lower_mark_eV": -8.1, "upper_mark_eV": -2.2}, "Tl 6p": {"electrons_per_atom": 1.7, "centre_eV": null, "lower_mark_eV": null, "upper_mark_eV": -0.8}, "Sb 5s": {"electrons_per_atom": 1.6, "centre_eV": -8.61, "lower_mark_eV": -9.9, "upper_mark_eV": -5.8}, "Sb 5p": {"electrons_per_atom": 4.1, "centre_eV": -1.64, "lower_mark_eV": -4.1, "upper_mark_eV": -0.7}}, "shares_within_0.3_eV_of_the_valence_band_top_percent": {"Sb 5p": 64, "Tl 6s": 12, "Tl 6p": 11, "Sb 5s": 1, "the rest": 11}, "shares_within_0.3_eV_of_the_conduction_band_bottom_percent": {"Tl 6p": 39, "Sb 5p": 9, "Tl 6s": 7, "Sb 5s": 6, "the rest": 39}, "shares_of_the_highest_filled_state_percent": {"Sb 5p": 68, "Tl 6s": 14, "Tl 6p": 6, "Sb 5s": 1, "the rest": 10}, "shares_of_the_lowest_empty_state_percent": {"Tl 6p": 42, "Sb 5s": 7, "Tl 6s": 7, "Sb 5p": 4, "the rest": 40}}, "ground_state": {"method": "r²SCAN+rVV10", "program": "our DFT code", "energy_above_hull_meV_per_atom": 15, "magnetic_order": "none"}, "notes_on_the_results": {"notes": ["Part of Tl 6p lies far down, among the s bands, which pull its lower mark down to −8.9 eV, and can pull its centre too, which comes out at −2.45 eV, so neither is given as a value.", "The highest energy at which Cs 5p holds most of the states is −9.77 eV, and the next band begins 0.10 eV above that."]}, "run_times": {"this_property": ["Our DFT code, r²SCAN+rVV10 single point with density of states (4 atoms, 7×7×7 k-mesh, 14×14×14 k-mesh for the density of states): 17 s on 16 vCPUs (Intel Xeon)."]}}